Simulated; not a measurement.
{"formula": "RbTiO(AsO4)", "space_group": "Pna2_1", "property": "relaxed structure and ground state", "method": {"name": "r²SCAN+D4", "program": "dft", "in_general": "The crystal is relaxed with density functional theory in a plane-wave PAW code, using r²SCAN+D4, with spin. That is r²SCAN, a meta-GGA functional, with the D4 correction for dispersion forces. DFT starts from a learned potential's guess (PET-MAD or PET-OMat) where that lies near the starting structure, and from the starting structure too where the guess goes far. A few collinear magnetic orders are tried wherever a moment survives, and the relaxation keeps the starting symmetry unless such an order lowers it. All this is at 0 K, for perfectly ordered crystals, without zero-point energy, spin–orbit coupling or a Hubbard U. D4 adds an attraction between pairs of atoms, whose strength goes by their elements, their numbers of neighbours and their estimated charges, and a term for triples. For many elements the pairs' strength can change abruptly with the number of neighbours, which put steps of up to 40 meV per atom in the energies of their measured crystals as we scaled the cells. Such steps turned up with Be, Na, Mg, K, Ca, Cr, Mn, Fe, Co, Ni, Rb, Sr, Tc, Ru, Pd, In, Sn, Cs, Ba, Eu, Re, Os, Tl and Pb, though seldom with some of them. Smaller ones, of up to about 7 meV per atom, also turned up with some of the other elements, most often Mo and W."}, "notes": ["The dispersion term of r²SCAN+D4 can change abruptly with an atom's number of neighbours. As we scaled measured crystals' cells, this put steps of up to 11 meV per atom in the energies of some with Rb. We didn't check this crystal or its elements' references for such a step. One could make its cell and energy wrong."], "values": {"volume_Å3_per_atom": 14.82, "density_g_per_cm3": 4.04, "formation_energy_eV_per_atom": -2.38, "band_gap_eV": 3.61, "least_direct_gap_eV": 3.61, "magnetic_order": "none"}, "structure": {"cell": {"a": 13.236, "b": 6.68, "c": 10.728}, "sites": [["Rb", "4a", 0.1099, 0.1915, 0], ["Rb", "4a", 0.1172, 0.7824, 0.2464], ["Ti", "4a", 0.1277, 0.5048, 0.5679], ["Ti", "4a", 0.2469, 0.7646, 0.8191], ["As", "4a", 0.0008, 0.3302, 0.3135], ["As", "4a", 0.1797, 0.0071, 0.5611], ["O", "4a", 0.0096, 0.5384, 0.6796], ["O", "4a", 0.0125, 0.4928, 0.4305], ["O", "4a", 0.0999, 0.8229, 0.8355], ["O", "4a", 0.1052, 0.1873, 0.2933], ["O", "4a", 0.1066, 0.2065, 0.5936], ["O", "4a", 0.1095, 0.8057, 0.5243], ["O", "4a", 0.2175, 0.5626, 0.6841], ["O", "4a", 0.2178, 0.45, 0.4346], ["O", "4a", 0.2404, 0.5445, 0.9394], ["O", "4a", 0.2429, 0.4627, 0.1831]], "relaxed_in": "r²SCAN+D4", "starting_structure": "a measured one from the Crystallography Open Database", "before_relaxation": {"space_group": "Pna2_1", "cell": {"a": 13.26, "b": 6.677, "c": 10.766}, "sites": [["Rb", "4a", 0.1092, 0.1936, 0], ["Rb", "4a", 0.1171, 0.7824, 0.2474], ["Ti", "4a", 0.126, 0.5053, 0.5757], ["Ti", "4a", 0.2487, 0.7699, 0.8263], ["As", "4a", 0.0003, 0.3284, 0.3188], ["As", "4a", 0.1797, 0.005, 0.5642], ["O", "4a", 0.0106, 0.539, 0.686], ["O", "4a", 0.0122, 0.489, 0.4349], ["O", "4a", 0.1, 0.8235, 0.8382], ["O", "4a", 0.1052, 0.1877, 0.2965], ["O", "4a", 0.107, 0.2036, 0.5959], ["O", "4a", 0.1102, 0.8031, 0.5286], ["O", "4a", 0.2176, 0.5566, 0.6853], ["O", "4a", 0.2187, 0.4524, 0.4357], ["O", "4a", 0.2412, 0.5448, 0.9424], ["O", "4a", 0.2429, 0.459, 0.1844]]}}, "measured": ["Measured at 295 K: a = 13.260 Å, b = 6.677 Å and c = 10.766 Å (Nordborg et al., Acta Crystallographica C, 2000; COD 2010745). The relaxed volume is 0.5% smaller. In the measured cell, the relaxed fractional coordinates put every atom within 0.06 Å of its measured place."], "notes_on_the_results": {"notes": ["Relaxed RbTiO(AsO₄): space group Pna2_1, 64 atoms in the primitive cell, 14.82 Å³ per atom, 4.04 g/cm³", "Neighbours: Rb1 and Rb2 have 9 O at 2.76 to 3.39 Å [more O from 3.80 Å]. Ti1 and Ti2 have 6 O at 1.76 to 2.12 Å [TiO₆ octahedron, uneven bonds, angles 78 to 102°]. As1 and As2 have 4 O at 1.67 to 1.70 Å [AsO₄ tetrahedron, angles 104 to 114°]. O1, O2, O6 and O9 have 1 As at 1.67 to 1.70 Å, 1 Ti at 1.96 to 2.12 Å (As–O–Ti 126 to 131°) and 2 Rb at 2.76 to 3.30 Å. O3 and O5 have 1 As at 1.68 to 1.70 Å, 1 Ti at 1.99 to 2.03 Å (As–O–Ti 130 to 132°) and 1 Rb at 3.03 to 3.39 Å. O4 and O10 have 1 As at 1.69 Å, 1 Ti at 1.97 to 2.04 Å (As–O–Ti 128 to 130°) and 2 Rb (1 at 2.76 to 2.79 and 1 at 3.15 to 3.20 Å). O7 has 2 Ti at 1.76 and 2.02 Å (142° apart) and 2 Rb at 2.96 and 3.14 Å. O8 has 2 Ti at 1.81 and 1.90 Å (144° apart) and 2 Rb at 2.88 and 3.28 Å. The shortest Rb–As distance is 3.47 Å, Ti–Ti 3.53 Å, Rb–Ti 3.76 Å and Rb–Rb 3.80 Å.", "Formation energy: −2.380 eV per atom, from bcc Rb (space group Im-3m), ω-Ti (space group P6/mmm; r²SCAN+D4 puts this form 18 meV per atom lower than hcp Ti), grey As (space group R-3m) and O₂ molecules.", "Magnetism: no moments survive from a start with parallel spins.", "Band gap (r²SCAN+D4): 3.61 eV, direct, at Γ."]}, "run_times": {"this_calculation": ["The learned potential PET-MAD, first guess at the structure, which DFT may not use (64 atoms): 22 s on 4 vCPUs (AMD EPYC).", "r²SCAN+D4 single point, 2 runs (64 atoms): 49 s (12 k-points, spin-polarised) and 84 s (54 k-points) on 16 vCPUs (Intel Xeon).", "r²SCAN+D4 relaxation (64 atoms, 12 k-points, 7 steps): 59 s on 16 vCPUs (Intel Xeon).", "r²SCAN+D4 single point with band energies, 2 runs (64 atoms, 12 k-points): 42 s (bands at 19 k-points) and 68 s (bands at 39 k-points) on 16 vCPUs (Intel Xeon).", "Together these used 82 vCPU-minutes."]}}